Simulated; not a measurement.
{"material": "BaZr₀.₅Ti₀.₅O₃/Ba₀.₅Sr₀.₅ZrO₃ on Ba₀.₅Sr₀.₅ZrO₃(001)", "family": "junctions of perovskite oxides", "design": {"substrate": "Ba0.5Sr0.5ZrO3", "face": "001", "first": "BaZr0.5Ti0.5O3", "second": "Ba0.5Sr0.5ZrO3"}, "junction": "BaZr₀.₅Ti₀.₅O₃/Ba₀.₅Sr₀.₅ZrO₃ on Ba₀.₅Sr₀.₅ZrO₃(001)", "structure": "perovskite", "substrate": "Ba₀.₅Sr₀.₅ZrO₃", "face": "(001)", "method": {"program": "dft", "version": "0.2.0 for most permittivities and relaxations of superlattices", "settings": "PAW at 520 eV. Each layer is relaxed in r²SCAN as a strained bulk crystal. Its band edges are those of a dielectric-dependent hybrid, which is PBE0 with its share of exact exchange set once to the inverse of the layer's electronic permittivity in r²SCAN. r²SCAN adds the shifts from a finer k-mesh and from spin–orbit coupling. The potentials at the atoms of an r²SCAN superlattice line up the two layers, whose middles are held while the interfaces relax, and the barriers are the mean of its two interfaces'."}, "check_against_measurements": {"summary": "The barrier for holes was compared with five measured junctions (Schafranek et al., 2011; Treske et al., 2015; Baniecki et al., 2017; Kim et al., 2019; Hoffmann et al., 2026), which are too few for a verdict. Two of the five are photoemission values that their authors think 0.3 and 0.4 eV too small, and two more junctions were left out since laboratories disagree. Its mean error was 0.58 eV in a value, more than the measured values' mean size of 0.34 eV, and 0.43 eV in a change between two junctions, which beats predicting no change (0.73 eV) only through one of the five. Two barriers calculated as 1.1 eV were measured as 0.16 and 0.30 eV, and one calculated as −0.54 eV as 0.15 eV. HSE06, which hadn't been chosen beforehand, did better on the same five, with 0.37 eV in a value and 0.16 eV in a change. The barrier for electrons did worse than predicting no change, with a mean error of 1.2 eV on six junctions, whose values were derived from valence offsets and gaps, or from tunnelling fits that their authors call underestimates (Kim et al., 2017 and 2019; Cho et al., 2021). Alloys and the gaps are unchecked.", "properties": {"barrier for holes": {"bar": "missed, with too few cases, an error in a change of 0.43 eV, against a bar of 0.35 and 0.73 for predicting no change, and an error in a value of 0.58 eV, against a bar of 0.17", "least_change_taken_as_resolved": "0.75 eV"}}, "failed": {"barrier for electrons": "an error in a change of 0.83 eV, against a bar of 0.13 and 0.27 for predicting no change"}}, "warnings": "An alloy is one small ordered cell, the interfaces are undoped, and the atoms don't vibrate. Whether a layer could be grown, or would relax its strain, separate or take another structure, is untested. Each bulk layer keeps a centre of inversion, so a ferroelectric is calculated unpolarised. The superlattice's free planes can polarise. In five junctions with a titanate, barring their moves in the plane changed the r²SCAN line-up by up to 0.05 eV. Relaxed in the DFT code's r²SCAN, eleven alloys' lattice constants lay from 0.1% below to 0.8% above the interpolated ones, so an alloy's strains can be out by that much. Two B cations in equal amounts are in rock-salt order, whose gap may be far from a random alloy's. The layers share an AO plane at one interface and a BO₂ plane at the other, and the barriers are the mean of the two. Those planes leave no charge even where the cations' valences differ, so any electron gas is left out.", "definitions": "The barrier for electrons is the second layer's conduction edge less the first's, and that for holes is the first's valence edge less the second's. Of the four methods, the last is the result, and the only one that the check against measurements speaks of. The substrate only sets the lattice in the plane. Strain is positive under tension, against a lattice that in an alloy is interpolated linearly between calculated ones.", "barriers_from_the_first_layer_into_the_second_eV": {"r²SCAN": {"electrons": 0.986, "holes": 0.293}, "HSE06": {"electrons": 0.899, "holes": 0.297}, "dielectric-dependent hybrid": {"electrons": 1.021, "holes": 0.495}, "that hybrid with spin–orbit coupling": {"electrons": 1.017, "holes": 0.5}}, "calculated_alignment": "straddling (type I)", "layers": [{"material": "BaZr₀.₅Ti₀.₅O₃", "is_an_ordered_model_of_an_alloy": true, "strains_along_the_cell_vectors_in_the_plane_percent": [1.41, 1.41], "principal_strains_in_the_plane_percent": [1.41, 1.41], "strain_along_the_growth_percent": -1.03, "mean_bonds_A": {"Zr–O": 2.122, "Ti–O": 2.003}, "mean_B_O_B_angles_degrees": {"in the plane": 180.0, "across the plane": 179.9}, "electronic_permittivity_r2scan": 5.14, "share_of_exact_exchange": 0.195, "orbitals_of_the_edges_r2scan": {"valence": {"O 2p": 0.999}, "conduction": {"O 2p": 0.013, "Zr 4d": 0.304, "Ti 3d": 0.681}}, "gap_eV": {"r²SCAN": 2.684, "HSE06": 3.746, "dielectric-dependent hybrid": 3.988, "that hybrid with spin–orbit coupling": 3.98}, "structure_before_relaxing_A": {"symbols": ["O", "O", "O", "O", "O", "O", "O", "O", "O", "O", "O", "O", "Zr", "Ti", "Ti", "Zr", "Ba", "Ba", "Ba", "Ba"], "cell": [[5.88, 0.0, 0.0], [0.0, 5.88, 0.0], [0.0, 0.0, 8.130204]], "positions": [[1.323, 1.617, -0.20327], [4.263, 1.323, 0.20327], [1.617, 4.557, -0.20327], [4.557, 4.263, 0.20327], [0.293978, 0.0, 2.032551], [2.646022, 2.94, 2.032551], [1.323, 1.617, 4.268372], [4.263, 1.323, 3.861832], [1.617, 4.557, 4.268372], [4.557, 4.263, 3.861832], [-0.293978, 0.0, 6.097653], [3.233978, 2.94, 6.097653], [0.0, 0.0, 0.0], [2.94, 2.94, 0.0], [0.0, 0.0, 4.065102], [2.94, 2.94, 4.065102], [2.94, 0.0, 2.032551], [0.0, 2.94, 2.032551], [2.94, 0.0, 6.097653], [0.0, 2.94, 6.097653]]}, "structure_after_relaxing_A": {"symbols": ["O", "O", "O", "O", "O", "O", "O", "O", "O", "O", "O", "O", "Zr", "Ti", "Ti", "Zr", "Ba", "Ba", "Ba", "Ba"], "cell": [[5.88, 0.0, 0.0], [0.0, 5.88, 0.0], [5e-05, 0.0, 8.114618]], "positions": [[1.510036, 1.50976, 8.113808], [4.370293, 1.509936, 0.000795], [1.509757, 4.370064, 8.113823], [4.370014, 4.37024, 0.000811], [0.001214, 7.9e-05, 2.094165], [2.93881, 2.940079, 1.963144], [1.430318, 1.430064, 4.058104], [4.450011, 1.43024, 4.056499], [1.430039, 4.44976, 4.05812], [4.449732, 4.449936, 4.056514], [5.878835, -7.9e-05, 6.020453], [2.941239, 2.939921, 6.151475], [0.0, 0.0, 0.0], [2.94, 2.94, 0.0], [2.5e-05, -0.0, 4.057309], [2.940025, 2.94, 4.057309], [2.939957, -1.1e-05, 2.028651], [6.8e-05, 2.939989, 2.028659], [2.940093, 1.1e-05, 6.085968], [-1.9e-05, 2.940011, 6.08596]]}}, {"material": "Ba₀.₅Sr₀.₅ZrO₃", "is_an_ordered_model_of_an_alloy": true, "strains_along_the_cell_vectors_in_the_plane_percent": [0.0, 0.0], "principal_strains_in_the_plane_percent": [0.0, 0.0], "strain_along_the_growth_percent": 0.06, "mean_bonds_A": {"Zr–O": 2.102}, "mean_B_O_B_angles_degrees": {"in the plane": 164.9, "across the plane": 162.2}, "electronic_permittivity_r2scan": 4.37, "share_of_exact_exchange": 0.229, "orbitals_of_the_edges_r2scan": {"valence": {"O 2p": 0.995}, "conduction": {"O 2p": 0.019, "Zr 4d": 0.981}}, "gap_eV": {"r²SCAN": 3.962, "HSE06": 4.942, "dielectric-dependent hybrid": 5.503, "that hybrid with spin–orbit coupling": 5.496}, "structure_before_relaxing_A": {"symbols": ["O", "O", "O", "O", "O", "O", "O", "O", "O", "O", "O", "O", "Zr", "Zr", "Zr", "Zr", "Ba", "Sr", "Ba", "Sr"], "cell": [[5.88, 0.0, 0.0], [0.0, 5.88, 0.0], [0.0, 0.0, 8.315]], "positions": [[1.323, 1.617, -0.207889], [4.263, 1.323, 0.207889], [1.617, 4.557, -0.207889], [4.557, 4.263, 0.207889], [0.29398, 0.0, 2.07875], [2.64602, 2.94, 2.07875], [1.323, 1.617, 4.365389], [4.263, 1.323, 3.949611], [1.617, 4.557, 4.365389], [4.557, 4.263, 3.949611], [-0.29398, 0.0, 6.23625], [3.23398, 2.94, 6.23625], [0.0, 0.0, 0.0], [2.94, 2.94, 0.0], [0.0, 0.0, 4.1575], [2.94, 2.94, 4.1575], [2.94, 0.0, 2.07875], [0.0, 2.94, 2.07875], [2.94, 0.0, 6.23625], [0.0, 2.94, 6.23625]]}, "structure_after_relaxing_A": {"symbols": ["O", "O", "O", "O", "O", "O", "O", "O", "O", "O", "O", "O", "Zr", "Zr", "Zr", "Zr", "Ba", "Sr", "Ba", "Sr"], "cell": [[5.88, 0.0, 0.0], [0.0, 5.88, 0.0], [0.0, 0.0, 8.320197]], "positions": [[1.317012, 1.623111, 8.009708], [4.28712, 1.347071, 0.016432], [1.59288, 4.532929, 8.303765], [4.562988, 4.256889, 0.31049], [0.19036, 0.260684, 2.080049], [2.66041, 2.770754, 2.080049], [1.317012, 1.623111, 4.470588], [4.28712, 1.347071, 4.143666], [1.59288, 4.532929, 4.176531], [4.562988, 4.256889, 3.849609], [5.68964, -0.260684, 6.240148], [3.21959, 3.109246, 6.240148], [-0.0, 0.0, 0.0], [2.94, 2.94, 0.0], [-0.0, 0.0, 4.160099], [2.94, 2.94, 4.160099], [2.973839, -0.037858, 2.080049], [0.04329, 2.884659, 2.080049], [2.906161, 0.037858, 6.240148], [-0.04329, 2.995341, 6.240148]]}}], "superlattice": {"thicknesses_A": {"Ba₀.₅Sr₀.₅ZrO₃": 22.9, "BaZr₀.₅Ti₀.₅O₃": 26.4}, "atoms_held": [1, 3, 6, 8, 11, 14, 17, 20, 23, 26, 29, 31, 34, 36, 39, 42, 45, 48, 51, 53, 56, 59, 63, 66, 70, 73, 76, 79, 82, 85, 89, 92, 95, 98, 102, 105, 108, 111, 115, 118], "structure_before_relaxing_A": {"symbols": ["O", "O", "O", "O", "O", "O", "O", "O", "O", "O", "O", "O", "O", "O", "O", "O", "O", "O", "O", "O", "O", "O", "O", "O", "O", "O", "O", "O", "O", "O", "O", "O", "O", "Zr", "Zr", "Zr", "Zr", "Zr", "Zr", "Zr", "Zr", "Zr", "Zr", "Zr", "Ba", "Ba", "Ba", "Sr", "Sr", "Sr", "Ba", "Ba", "Sr", "Sr", "Sr", "O", "O", "O", "O", "O", "O", "O", "O", "O", "O", "O", "O", "O", "O", "O", "O", "O", "O", "O", "O", "O", "O", "O", "O", "O", "O", "O", "O", "O", "O", "O", "O", "O", "O", "O", "O", "O", "O", "O", "Zr", "Zr", "Zr", "Ti", "Ti", "Ti", "Ti", "Ti", "Ti", "Ti", "Zr", "Zr", "Zr", "Ba", "Ba", "Ba", "Ba", "Ba", "Ba", "Ba", "Ba", "Ba", "Ba", "Ba", "Ba", "Ba"], "cell": [[5.88, 0.0, 0.0], [0.0, 5.88, 0.0], [0.000163, 0.0, 49.25305]], "positions": [[1.317174, 1.623111, 48.942561], [1.317012, 1.623111, 8.009708], [1.317012, 1.623111, 16.329905], [4.28712, 1.347071, 8.336629], [4.28712, 1.347071, 16.656826], [1.593043, 4.532929, 49.236618], [1.59288, 4.532929, 8.303765], [1.59288, 4.532929, 16.623962], [4.562988, 4.256889, 8.630687], [4.562988, 4.256889, 16.950884], [0.19036, 0.260684, 2.080049], [0.19036, 0.260684, 10.400246], [0.19036, 0.260684, 18.720443], [2.66041, 2.770754, 2.080049], [2.66041, 2.770754, 10.400246], [2.66041, 2.770754, 18.720443], [1.317012, 1.623111, 4.470588], [1.317012, 1.623111, 12.790785], [1.317012, 1.623111, 21.110982], [4.28712, 1.347071, 4.143666], [4.28712, 1.347071, 12.463863], [4.28712, 1.347071, 20.78406], [1.59288, 4.532929, 4.176531], [1.59288, 4.532929, 12.496728], [1.59288, 4.532929, 20.816925], [4.562988, 4.256889, 3.849609], [4.562988, 4.256889, 12.169806], [4.562988, 4.256889, 20.490003], [5.68964, 5.619316, 6.240148], [5.68964, 5.619316, 14.560345], [3.21959, 3.109246, 6.240148], [3.21959, 3.109246, 14.560345], [3.21959, 3.109246, 22.880542], [0.0, 0.0, -0.0], [5.88, 0.0, 8.320197], [5.88, 0.0, 16.640394], [2.94, 2.94, 8.320197], [2.94, 2.94, 16.640394], [5.88, 0.0, 4.160099], [5.88, 0.0, 12.480296], [5.88, 0.0, 20.800493], [2.94, 2.94, 4.160099], [2.94, 2.94, 12.480296], [2.94, 2.94, 20.800493], [2.973839, 5.842142, 2.080049], [2.973839, 5.842142, 10.400246], [2.973839, 5.842142, 18.720443], [0.04329, 2.884659, 2.080049], [0.04329, 2.884659, 10.400246], [0.04329, 2.884659, 18.720443], [2.906161, 0.037858, 6.240148], [2.906161, 0.037858, 14.560345], [5.83671, 2.995341, 6.240148], [5.83671, 2.995341, 14.560345], [5.83671, 2.995341, 22.880542], [1.509999, 1.50976, 24.908386], [1.510049, 1.50976, 33.023004], [1.510099, 1.50976, 41.137622], [4.370306, 1.509936, 24.909991], [4.370356, 1.509936, 33.024609], [4.370406, 1.509936, 41.139227], [4.370293, 1.509936, 0.000795], [1.50972, 4.370064, 24.908401], [1.50977, 4.370064, 33.023019], [1.50982, 4.370064, 41.137637], [4.370027, 4.37024, 24.910007], [4.370077, 4.37024, 33.024625], [4.370127, 4.37024, 41.139243], [4.370014, 4.37024, 0.000811], [0.001227, 7.9e-05, 27.003361], [0.001277, 7.9e-05, 35.117979], [0.001327, 7.9e-05, 43.232597], [2.938823, 2.940079, 26.87234], [2.938873, 2.940079, 34.986958], [2.938923, 2.940079, 43.101576], [1.430331, 1.430064, 28.9673], [1.430381, 1.430064, 37.081918], [1.430431, 1.430064, 45.196536], [4.450024, 1.43024, 28.965695], [4.450074, 1.43024, 37.080313], [4.450124, 1.43024, 45.194931], [1.430052, 4.44976, 28.967316], [1.430102, 4.44976, 37.081934], [1.430152, 4.44976, 45.196552], [4.449745, 4.449936, 28.96571], [4.449795, 4.449936, 37.080328], [4.449845, 4.449936, 45.194946], [5.878798, 5.879921, 22.815031], [5.878848, 5.879921, 30.929649], [5.878898, 5.879921, 39.044267], [5.878948, 5.879921, 47.158885], [2.941252, 2.939921, 31.060671], [2.941302, 2.939921, 39.175289], [2.941352, 2.939921, 47.289907], [5.880013, -0.0, 24.909196], [5.880063, -0.0, 33.023814], [5.880113, -0.0, 41.138432], [2.940013, 2.94, 24.909196], [2.940063, 2.94, 33.023814], [2.940113, 2.94, 41.138432], [2.94, 2.94, -0.0], [5.880038, -0.0, 28.966505], [5.880088, -0.0, 37.081123], [5.880138, -0.0, 45.195741], [2.940038, 2.94, 28.966505], [2.940088, 2.94, 37.081123], [2.940138, 2.94, 45.195741], [2.93997, 5.879989, 26.937847], [2.94002, 5.879989, 35.052465], [2.94007, 5.879989, 43.167083], [5.880081, 2.939989, 26.937855], [0.000131, 2.939989, 35.052473], [0.000181, 2.939989, 43.167091], [2.940056, 1.1e-05, 22.880546], [2.940106, 1.1e-05, 30.995164], [2.940156, 1.1e-05, 39.109782], [2.940206, 1.1e-05, 47.2244], [5.879994, 2.940011, 30.995156], [5.880044, 2.940011, 39.109774], [5.880094, 2.940011, 47.224392]]}, "structure_after_relaxing_A": {"symbols": ["O", "O", "O", "O", "O", "O", "O", "O", "O", "O", "O", "O", "O", "O", "O", "O", "O", "O", "O", "O", "O", "O", "O", "O", "O", "O", "O", "O", "O", "O", "O", "O", "O", "Zr", "Zr", "Zr", "Zr", "Zr", "Zr", "Zr", "Zr", "Zr", "Zr", "Zr", "Ba", "Ba", "Ba", "Sr", "Sr", "Sr", "Ba", "Ba", "Sr", "Sr", "Sr", "O", "O", "O", "O", "O", "O", "O", "O", "O", "O", "O", "O", "O", "O", "O", "O", "O", "O", "O", "O", "O", "O", "O", "O", "O", "O", "O", "O", "O", "O", "O", "O", "O", "O", "O", "O", "O", "O", "O", "Zr", "Zr", "Zr", "Ti", "Ti", "Ti", "Ti", "Ti", "Ti", "Ti", "Zr", "Zr", "Zr", "Ba", "Ba", "Ba", "Ba", "Ba", "Ba", "Ba", "Ba", "Ba", "Ba", "Ba", "Ba", "Ba"], "cell": [[5.88, 0.0, 0.0], [0.0, 5.88, 0.0], [0.000163, 0.0, 49.25305]], "positions": [[1.533033, 1.517434, 49.197452], [1.317012, 1.623111, 8.009708], [1.318581, 1.624609, 16.340977], [4.28712, 1.347071, 8.336629], [4.284815, 1.344174, 16.645446], [1.473161, 4.364084, 49.318932], [1.59288, 4.532929, 8.303765], [1.596431, 4.535115, 16.63015], [4.562988, 4.256889, 8.630687], [4.568158, 4.254355, 16.952302], [0.107314, 0.217883, 2.073959], [0.19036, 0.260684, 10.400246], [0.16633, 0.261065, 18.720144], [2.790325, 2.844302, 2.009372], [2.66041, 2.770754, 10.400246], [2.683838, 2.778489, 18.733172], [1.294606, 1.647995, 4.383466], [1.317012, 1.623111, 12.790785], [1.269974, 1.67374, 21.074579], [4.24874, 1.299173, 4.146683], [4.28712, 1.347071, 12.463863], [4.251254, 1.325128, 20.810218], [1.634088, 4.559857, 4.143996], [1.59288, 4.532929, 12.496728], [1.625544, 4.575099, 20.796373], [4.617089, 4.201638, 3.877515], [4.562988, 4.256889, 12.169806], [4.582359, 4.237606, 20.562872], [5.709863, 5.626904, 6.233297], [5.68964, 5.619316, 14.560345], [3.201068, 3.096996, 6.22172], [3.21959, 3.109246, 14.560345], [3.093031, 3.041725, 22.933319], [0.005908, -0.071746, 0.030998], [5.88, 0.0, 8.320197], [5.880064, 0.001023, 16.637988], [2.94, 2.94, 8.320197], [2.944775, 2.940915, 16.644887], [5.871672, -0.013122, 4.154075], [5.88, 0.0, 12.480296], [5.888697, 0.014325, 20.79401], [2.952237, 2.93926, 4.133343], [2.94, 2.94, 12.480296], [2.930895, 2.941804, 20.818082], [2.955452, 5.825485, 2.03213], [2.973839, 5.842142, 10.400246], [2.980253, 5.843107, 18.724921], [0.034038, 2.862867, 2.002019], [0.04329, 2.884659, 10.400246], [0.051503, 2.892006, 18.743098], [2.899634, 0.040081, 6.229317], [2.906161, 0.037858, 14.560345], [5.834899, 2.991503, 6.211707], [5.83671, 2.995341, 14.560345], [5.848844, 3.019909, 22.940389], [1.482368, 1.505897, 24.778932], [1.510049, 1.50976, 33.023004], [1.520821, 1.522636, 41.144441], [4.406551, 1.518028, 24.870081], [4.370356, 1.509936, 33.024609], [4.36857, 1.518562, 41.15007], [4.370752, 1.548658, 0.055022], [1.510166, 4.333651, 24.88532], [1.50977, 4.370064, 33.023019], [1.508681, 4.378926, 41.143863], [4.347215, 4.364628, 24.997876], [4.370077, 4.37024, 33.024625], [4.381689, 4.38357, 41.150097], [4.396303, 4.378099, 0.156324], [0.035741, 0.005822, 27.00061], [0.001277, 7.9e-05, 35.117979], [0.011699, 0.023161, 43.246282], [2.907584, 2.873767, 26.862859], [2.938873, 2.940079, 34.986958], [2.933451, 2.954281, 43.11753], [1.419987, 1.407223, 28.985509], [1.430381, 1.430064, 37.081918], [1.443473, 1.452774, 45.241958], [4.465919, 1.405627, 28.960599], [4.450074, 1.43024, 37.080313], [4.435005, 1.449634, 45.217124], [1.446358, 4.428143, 28.962452], [1.430102, 4.44976, 37.081934], [1.416217, 4.473255, 45.220338], [4.437598, 4.425784, 28.939001], [4.449795, 4.449936, 37.080328], [4.463601, 4.471528, 45.193594], [5.770818, 5.654946, 22.869263], [5.874318, 5.861678, 30.928687], [5.878898, 5.879921, 39.044267], [5.846051, 5.8745, 47.185222], [2.947473, 2.929137, 31.057902], [2.941302, 2.939921, 39.175289], [2.97372, 3.002484, 47.320865], [5.874967, 0.071825, 24.906504], [5.880063, 0.0, 33.023814], [5.870575, -0.03079, 41.146274], [2.953156, 3.042632, 24.877229], [2.940063, 2.94, 33.023814], [2.92604, 2.904107, 41.151183], [2.927995, 2.835962, 0.063397], [5.886534, 0.080083, 28.965987], [5.880088, 0.0, 37.081123], [5.872047, -0.081906, 45.213809], [2.939829, 2.998015, 28.953816], [2.940088, 2.94, 37.081123], [2.937301, 2.878136, 45.228427], [2.94218, 5.927601, 26.939016], [2.94002, 5.879989, 35.052465], [2.934898, 5.849604, 43.178817], [5.884478, 2.990396, 26.931231], [0.000131, 2.939989, 35.052473], [-0.006132, 2.903001, 43.18075], [2.926289, 0.054514, 22.911409], [2.941886, 0.015515, 30.997077], [2.940156, 1.1e-05, 39.109782], [2.93786, -0.049822, 47.246869], [5.879736, 2.966308, 30.995099], [5.880044, 2.940011, 39.109774], [5.875276, 2.889037, 47.254172]]}}, "run_times": ["r²SCAN relaxation of a strained layer in the DFT code, 4 runs (20 atoms): 49 to 200 s each on 16 vCPUs (AMD EPYC, Intel Xeon).", "r²SCAN bands and permittivity of a strained layer in the DFT code, 2 runs (20 atoms): 72 to 78 s each on 16 vCPUs (AMD EPYC).", "r²SCAN, HSE06, dielectric-dependent hybrid and spin–orbit levels of a strained layer in the DFT code, 2 runs (20 atoms): 147 to 161 s each on 16 vCPUs (AMD EPYC).", "r²SCAN relaxation of the superlattice (120 atoms): 236 s on 16 vCPUs (AMD EPYC)."]}